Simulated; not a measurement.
{"formula": "K2AgCdCl5", "space_group": "Cmc2_1", "property": "Bader charges", "method": {"name": "r²SCAN+rVV10, with Bader's analysis of the density", "program": "our DFT code", "known_error": "In our tests on over 100 crystals, our DFT code's and VASP's mean charges of an element differed by 0.01 e in the median, and by about 0.3 e at most, in perchlorates, where our DFT code's match a calculation with all the electrons."}, "notes": ["Sites are numbered by element in the order of the structure's list, and are given only where an element's atoms differ by 0.05 e or more.", "A Bader charge is not an oxidation state: in a salt it's usually smaller, and in an alloy it also counts how the atoms share the space.", "Our own script averages the atoms' charges, and gives any maximum of the density on a bond between two like atoms of a non-metal or metalloid to those atoms.", "The remaining notes are on the crystal's structure and ground state.", "r²SCAN+rVV10 puts Cu's and Ag's filled d levels too high, so such a compound's gap is typically 1 to 2 eV too narrow, and can close."], "caution": "The crystal's structure or ground state is in some doubt; see the notes after the results.", "structure": {"cell": {"a": 4.038, "b": 17.599, "c": 12.905}, "sites": [["K", "4a", 0, 0.1064, 0], ["K", "4a", 0, 0.1342, 0.3829], ["Ag", "4a", 0, 0.4773, 0.2313], ["Cd", "4a", 0, 0.2116, 0.6722], ["Cl", "4a", 0, 0.0665, 0.6283], ["Cl", "4a", 0, 0.2792, 0.0336], ["Cl", "4a", 0, 0.3061, 0.3074], ["Cl", "4a", 0, 0.3584, 0.6878], ["Cl", "4a", 0, 0.4932, 0.9176]], "relaxed_in": "r²SCAN+rVV10", "starting_structure": "a calculated one from the Alexandria database"}, "values": {"mean_charges_e": {"K": 0.86, "Ag": 0.56, "Cd": 1.22, "Cl": -0.7}, "charges_of_unlike_sites_e": {"Cl1": -0.62, "Cl2": -0.71, "Cl3": -0.7, "Cl4": -0.73, "Cl5": -0.73}, "mean_basin_volumes_Å3": {"K": 20.4, "Ag": 22.3, "Cd": 16.3, "Cl": 30.0}}, "ground_state": {"method": "r²SCAN+rVV10", "program": "our DFT code", "energy_above_hull_meV_per_atom": 18, "magnetic_order": "none"}, "notes_on_the_results": {"notes": ["The remaining notes are on the crystal's structure and ground state.", "The crystal's relaxation moved far from the starting structure."]}, "run_times": {"this_property": ["Our DFT code, r²SCAN+rVV10 single point with Bader charges (18 atoms, 120 k-points): 32 s on 16 vCPUs (Intel Xeon)."]}}